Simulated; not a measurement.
{"formula": "Sr6Bi2SbP", "space_group": "P2_1/c", "property": "Bader charges", "method": {"name": "r²SCAN+rVV10, with Bader's analysis of the density", "program": "our DFT code", "known_error": "In our tests on over 100 crystals, our DFT code's and VASP's mean charges of an element differed by 0.01 e in the median, and by about 0.3 e at most, in perchlorates, where our DFT code's match a calculation with all the electrons."}, "notes": ["A Bader charge is not an oxidation state: in a salt it's usually smaller, and in an alloy it also counts how the atoms share the space.", "Our own script averages the atoms' charges, and gives any maximum of the density on a bond between two like atoms of a non-metal or metalloid to those atoms.", "The values leave out spin–orbit coupling.", "The remaining notes are on the crystal's structure and ground state.", "Without spin–orbit coupling, the gap in r²SCAN+rVV10 of a compound of Pb, Bi or Po can be far wider than the real one, as it is in PbTe and Bi₂Te₃.", "With spin–orbit coupling a gap in r²SCAN+rVV10 is usually too narrow, so it needn't be nearer the real one than the gap without."], "structure": {"cell": {"a": 8.026, "b": 8.592, "c": 13.94, "beta": 124.91}, "sites": [["Sr", "4e", 0.1341, 0.182, 0.438], ["Sr", "4e", 0.2558, 0.7004, 0.4325], ["Sr", "4e", 0.3921, 0.0618, 0.2594], ["Bi", "4e", 0.2242, 0.0768, 0.7485], ["Sb", "2a", 0, 0, 0], ["P", "2d", 0.5, 0, 0.5]], "relaxed_in": "r²SCAN+rVV10", "starting_structure": "a calculated one from the Alexandria database"}, "values": {"mean_charges_e": {"Sr": 1.39, "Bi": -2.06, "Sb": -2.08, "P": -2.14}, "mean_basin_volumes_Å3": {"Sr": 23.9, "Bi": 71.4, "Sb": 60.7, "P": 46.9}}, "ground_state": {"method": "r²SCAN+rVV10", "program": "our DFT code", "energy_above_hull_meV_per_atom": 45, "magnetic_order": "none"}, "run_times": {"this_property": ["Our DFT code, r²SCAN+rVV10 single point with Bader charges (20 atoms, 60 k-points): 26 s on 16 vCPUs (AMD EPYC)."]}}